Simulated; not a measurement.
{"subject": "A step of wet etching: the Ge–Si bond of GeH(SiH₃)F–SiH₃, attacked in water by F⁻, with 3 further water molecules", "context": "The cluster is a free molecule that stands for one site of SiGe, with no lattice to hold it. The etchant is met in ammonium fluoride and buffered HF. Clusters and etchants are crossed systematically, so this needn't be a workable etch, and one step's rate isn't a film's etch rate.", "cluster_smiles": "[F][GeH:1]([SiH3])[SiH3:2]", "etchant_smiles": "[F-:3]", "numbered_atoms": "1 is the centre, 2 leaves it, and 3 or an atom like it attacks. Protons on N, O, S and halogens are free to move, so the names are of the starting forms.", "total_charge": -1, "method": {"search": "A learned potential (OrbMol-v2), with a correction for the solvent that we fitted to DFT, searched at random for the complexes, intermediates and saddles, with protons passing directly or by way of the other molecules. It kept only paths on which the named etchant breaks the named bond, though a water may bind the centre too, and which leave the cluster's other bonds whole. So an attack by another of the molecules, on another bond or on a capping group may be faster. Most of that search ran on a quicker network that we taught to copy the potential, which then refined the lowest. All structures are closed shells, so no path by way of radicals, or of the solid's own electrons and holes, was searched.", "structures_and_vibrations": "B3LYP-D4 in PySCF, in a C-PCM continuum of water with SMD's radii (but at least 2 Å for metals), then converged the lowest candidates, followed each saddle downhill to both its ends by relaxations in short steps, and gave the vibrations, by differences of its forces. Its basis is def2-SVP on H to F, and def2-TZVP on heavier atoms without the main groups' f functions, with diffuse functions on N, chalcogens and halogens. Every structure, vibration and energy here is from DFT or beyond. ", "energies": "Final energies are single points by PySCF, in the def2-TZVPD basis with density fitting, in SMD's continuum of water at 25 °C, with SMD18's radii for Br and I and at least 2 Å for each metal. Elements past Kr have def2's scalar-relativistic core potentials, and there is no other relativity, no spin–orbit coupling and no counterpoise correction. The second continuum is C-PCM, with 1.2 times the van der Waals radii (1.32 Å for H, and at least 2.4 Å for metals) and no surface tensions. The values in a vacuum are on the same structures. There most ions with two or more negative charges don't bind their last electrons, which only the basis holds in. CCSD(T) is a composite estimate of its basis limit in a vacuum, with ωB97M-V's solvation energy added: Hartree–Fock in quadruple zeta, MP2's correlation extrapolated from triple and quadruple zeta (both by PySCF), and Psi4's DLPNO-CCSD(T) less its local MP2 in triple zeta, with its normal cut-offs, but for a tight one on pairs and looser ones on triples. The bases are jun-cc-pV(n+d)Z for H, B to F and Al to Cl, cc-pwCVnZ for the d block, and aug-cc-pwCVnZ less its highest diffuse shell for the heavier p block, with core potentials from Cu on. The d block's outer cores and the heavier p block's d shells are correlated, and other cores are frozen. On 14 small reactions of ours, the local approximation was 0.014 eV (0.6% of their mean size) from canonical CCSD(T) on average, and at most 0.04 eV (3%), and bound every complex a little too weakly.", "charges_and_bond_orders": "Charges, Wiberg's bond orders (both in intrinsic atomic orbitals) and frontier levels are ωB97M-V's in SMD. Atoms are numbered by their lines in that point's own structure, and angles are in degrees.", "free_energies": "A free energy adds to each method's energy the zero-point and thermal terms of a rigid rotor and harmonic oscillator, with Grimme's free-rotor entropy for soft modes, at 1 mol/L. Each state is the lowest arrangement that was found for it, with no symmetry number or entropy of conformers, so values are for one bond. Changes of conformer and of hydrogen bonds, the moves of protons away from an intermediate's centre or within the reactants' and products' complexes, and a metal's uptake of water are all taken to be fast.", "barriers_and_rates": "The barrier is the largest rise in free energy along the path, from the separate reactants, their complex, or any intermediate that is reached before that rise's top. B3LYP-D4, with estimated thermal terms, judges which minima off the path are so reached. But where such a minimum seemed deep enough to raise the barrier, and its way in lay within about 30 kJ/mol of that top, ωB97M-V at 25 °C settles it for all methods. Every method's barrier is along the path that is lowest by ωB97M-V, which needn't be its own lowest. Rates are Eyring's, with no tunnelling or recrossing. The continuum is that of pure water at 25 °C at every temperature, which is a rough stand-in for a hot or concentrated bath, and its own entropy is counted in the energy. Bringing molecules together costs a gas's entropy here, so a barrier from the separate reactants probably grows too fast with temperature, by roughly 15 kJ/mol in 100 K, and these rates give no reliable activation energy."}, "known_errors": "These calculations missed their check against measurements, in every method. On 31 measured rates of molecules in water, ωB97M-V's barriers are 13 kJ/mol (17%) off on average, which is over a hundredfold in rate. It orders 49 of 53 clearly different pairs of molecules' rates rightly, but its differences are about as far off as the measured ones are large. Against 19 etch rates of Si, Ge and their compounds, each taken as one site's barrier, it's 27 kJ/mol (30%) off, and orders only 16 of 21 clear pairs rightly, so it doesn't predict selectivities. Its 22 activation energies are 30 kJ/mol (51%) too low on average. No molecule tested an oxidation, fluoride's attack on Si, or any bond of Si or Ge but Si–O, and nothing tested HfO₂, ZrO₂, a low-k film or any III–V compound but AlN. For bonds of Ge, ωB97M-V rightly makes SiGe slower than Si in TMAH, but with a barrier 40 kJ/mol (46%) too high. That of Ge in H₂O₂ is 57 (83%) too high, which wrongly makes it slower than Si there, though it really etches far faster. In our own tests, three new searches in place of the one, with an earlier and less thorough way of following them up, moved 102 barriers by 4 kJ/mol (6%) on average, 13 of them by over 10, and by at most 26. Converging and vibrating the structures again in a triple-zeta basis on every atom moved 21 smaller cases' barriers by 1.2 kJ/mol (1.4%) on average, and by at most 4. The forces leave out the grid's response. Adding it, on a finer grid, moved 34 structures' free energies by 0.3 kJ/mol on average (0.4% of a typical barrier), and by at most 3.", "separate_reactants": {"about": "The zero of every level is the cluster alone at 1 mol/L, and the etchant together with its waters at 1 mol/L, each in the continuum.", "cluster": {"centre": "Ge2", "centre's_charge": 0.55, "centre's_neighbours": [{"atoms": "Ge2–Si4", "group": "SiH₃, which leaves", "length_ang": 2.4, "bond_order": 0.97, "charge": 0.44}, {"atoms": "Ge2–F1", "group": "F", "length_ang": 1.828, "bond_order": 0.58, "charge": -0.61, "hydrogen_bonds_accepted": 0, "angle_from_the_leaving_atom": 104}, {"atoms": "Ge2–Si3", "group": "SiH₃", "length_ang": 2.4, "bond_order": 0.97, "charge": 0.44, "angle_from_the_leaving_atom": 118}, {"atoms": "Ge2–H5", "group": "H", "length_ang": 1.543, "bond_order": 0.94, "charge": -0.08, "angle_from_the_leaving_atom": 113}], "highest_filled_eV": -9.676, "lowest_empty_eV": 0.758}, "etchant_with_its_waters": {"molecules": "F⁻ + 3 H₂O", "highest_filled_eV": -11.043, "imaginary_modes_counted_as_real_per_cm": ["44i"]}}, "mechanism": "associative: the centre takes a new group, and the bond breaks afterwards", "lowest_path_found": [{"point": "the reactants' complex", "molecules": "GeSi₂H₇F + F⁻ + 3 H₂O", "free_energy_at_25_C_kJ_per_mol": {"ωB97M-V": 23.6, "PBE0-D3(BJ)": 26.9, "r²SCAN-D4": 22.7, "LC-ωPBE-D3(BJ)": 26.7, "ωB97M-V in C-PCM": 22.6}, "energy_without_thermal_terms_by_ωB97M-V_kJ_per_mol": -36.3, "centre": "Ge2", "centre's_charge": 0.53, "centre's_neighbours": [{"atoms": "Ge2–Si4", "group": "SiH₃, which leaves", "length_ang": 2.395, "bond_order": 0.97, "charge": 0.43}, {"atoms": "Ge2–F1", "group": "F", "length_ang": 1.875, "bond_order": 0.49, "charge": -0.66, "hydrogen_bonds_accepted": 0, "angle_from_the_leaving_atom": 98}, {"atoms": "Ge2–Si3", "group": "SiH₃", "length_ang": 2.392, "bond_order": 0.97, "charge": 0.44, "angle_from_the_leaving_atom": 119}, {"atoms": "Ge2–H9", "group": "H", "length_ang": 1.538, "bond_order": 0.94, "charge": -0.08, "angle_from_the_leaving_atom": 118}], "imaginary_modes_counted_as_real_per_cm": ["11i"]}, {"point": "saddle 1", "what": "Between the two ends of its descents, Ge2–F5 forms.", "unstable_mode_per_cm": "52i", "that_mode_mostly_changes": ["Ge2–F5"], "free_energy_at_25_C_kJ_per_mol": {"ωB97M-V": 28.6, "PBE0-D3(BJ)": 35.5, "r²SCAN-D4": 28.1, "LC-ωPBE-D3(BJ)": 33.0, "ωB97M-V in C-PCM": 28.8}, "energy_without_thermal_terms_by_ωB97M-V_kJ_per_mol": -32.7, "centre": "Ge2", "centre's_charge": 0.54, "centre's_neighbours": [{"atoms": "Ge2–Si4", "group": "SiH₃, which leaves", "length_ang": 2.394, "bond_order": 0.97, "charge": 0.44}, {"atoms": "Ge2–F1", "group": "F", "length_ang": 1.845, "bond_order": 0.55, "charge": -0.63, "hydrogen_bonds_accepted": 0, "angle_from_the_leaving_atom": 102}, {"atoms": "Ge2–Si3", "group": "SiH₃", "length_ang": 2.394, "bond_order": 0.97, "charge": 0.44, "angle_from_the_leaving_atom": 120}, {"atoms": "Ge2–F5", "group": "F", "length_ang": 3.215, "bond_order": 0, "charge": -0.67, "hydrogen_bonds_accepted": 3, "angle_from_the_leaving_atom": 64}, {"atoms": "Ge2–H9", "group": "H", "length_ang": 1.544, "bond_order": 0.94, "charge": -0.09, "angle_from_the_leaving_atom": 114}], "other_imaginary_modes_counted_as_real_per_cm": ["7i"]}, {"point": "intermediate 1", "what": "an adduct", "molecules": "GeSi₂H₇F₂⁻ + 3 H₂O", "free_energy_at_25_C_kJ_per_mol": {"ωB97M-V": 10.9, "PBE0-D3(BJ)": 16.7, "r²SCAN-D4": 9.5, "LC-ωPBE-D3(BJ)": 17.7, "ωB97M-V in C-PCM": 6.4}, "energy_without_thermal_terms_by_ωB97M-V_kJ_per_mol": -54.2, "centre": "Ge2", "centre's_charge": 0.56, "centre's_neighbours": [{"atoms": "Ge2–Si4", "group": "SiH₃, which leaves", "length_ang": 2.389, "bond_order": 0.97, "charge": 0.42}, {"atoms": "Ge2–F1", "group": "F", "length_ang": 1.909, "bond_order": 0.45, "charge": -0.68, "hydrogen_bonds_accepted": 0, "angle_from_the_leaving_atom": 98}, {"atoms": "Ge2–Si3", "group": "SiH₃", "length_ang": 2.386, "bond_order": 0.97, "charge": 0.43, "angle_from_the_leaving_atom": 120}, {"atoms": "Ge2–F5", "group": "F", "length_ang": 2.233, "bond_order": 0.22, "charge": -0.66, "hydrogen_bonds_accepted": 2, "angle_from_the_leaving_atom": 83}, {"atoms": "Ge2–H9", "group": "H", "length_ang": 1.54, "bond_order": 0.94, "charge": -0.09, "angle_from_the_leaving_atom": 117}]}, {"point": "held point 1", "what": "No lower saddle was found for this part, in which Ge2–O7 forms and Ge2–Si4 breaks. In its place this is the structure relaxed with Ge2–Si4 held apart, from which DFT falls to the bonded side when it's let go.", "force_left_on_that_bond_eV_per_ang": 0.03, "free_energy_at_25_C_kJ_per_mol": {"ωB97M-V": 140.8, "PBE0-D3(BJ)": 147.7, "r²SCAN-D4": 141.9, "LC-ωPBE-D3(BJ)": 162.4, "ωB97M-V in C-PCM": 136.2}, "energy_without_thermal_terms_by_ωB97M-V_kJ_per_mol": 75.2, "centre": "Ge2", "centre's_charge": 1.08, "centre's_neighbours": [{"atoms": "Ge2–Si4", "group": "SiH₃, which leaves", "length_ang": 3.909, "bond_order": 0.04, "charge": -0.28}, {"atoms": "Ge2–F1", "group": "F", "length_ang": 1.877, "bond_order": 0.48, "charge": -0.62, "hydrogen_bonds_accepted": 1, "angle_from_the_leaving_atom": 93}, {"atoms": "Ge2–Si3", "group": "SiH₃", "length_ang": 2.389, "bond_order": 0.94, "charge": 0.43, "angle_from_the_leaving_atom": 73}, {"atoms": "Ge2–F5", "group": "F", "length_ang": 1.801, "bond_order": 0.59, "charge": -0.6, "hydrogen_bonds_accepted": 0, "angle_from_the_leaving_atom": 173}, {"atoms": "Ge2–O7", "group": "OH₂", "length_ang": 2.319, "bond_order": 0.24, "charge": -0.74, "hydrogen_bonds_accepted": 0, "angle_from_the_leaving_atom": 94}, {"atoms": "Ge2–H9", "group": "H", "length_ang": 1.524, "bond_order": 0.91, "charge": -0.09, "angle_from_the_leaving_atom": 65}]}, {"point": "intermediate 2", "what": "an intermediate with the bond broken and a new group on the centre", "molecules": "GeSiH₆OF₂ + SiH₃⁻ + 2 H₂O", "free_energy_at_25_C_kJ_per_mol": {"ωB97M-V": 137.6, "PBE0-D3(BJ)": 144.1, "r²SCAN-D4": 135.1, "LC-ωPBE-D3(BJ)": 160.3, "ωB97M-V in C-PCM": 128.9}, "energy_without_thermal_terms_by_ωB97M-V_kJ_per_mol": 71.9, "centre": "Ge2", "centre's_charge": 1.08, "centre's_neighbours": [{"atoms": "Ge2–Si4", "group": "SiH₃, which leaves", "length_ang": 4.502, "bond_order": 0, "charge": -0.26}, {"atoms": "Ge2–F1", "group": "F", "length_ang": 1.819, "bond_order": 0.56, "charge": -0.58, "hydrogen_bonds_accepted": 1, "angle_from_the_leaving_atom": 67}, {"atoms": "Ge2–Si3", "group": "SiH₃", "length_ang": 2.392, "bond_order": 0.94, "charge": 0.43, "angle_from_the_leaving_atom": 66}, {"atoms": "Ge2–F5", "group": "F", "length_ang": 1.882, "bond_order": 0.48, "charge": -0.66, "hydrogen_bonds_accepted": 0, "angle_from_the_leaving_atom": 136}, {"atoms": "Ge2–O6", "group": "OH₂", "length_ang": 2.169, "bond_order": 0.33, "charge": -0.74, "hydrogen_bonds_accepted": 0, "angle_from_the_leaving_atom": 43}, {"atoms": "Ge2–H9", "group": "H", "length_ang": 1.529, "bond_order": 0.91, "charge": -0.1, "angle_from_the_leaving_atom": 127}]}, {"point": "saddle 2", "what": "Between the two ends of its descents, H16 moves from O6 to Si4.", "unstable_mode_per_cm": "1069i", "that_mode_mostly_changes": ["O6–H16", "Si4–H16"], "free_energy_at_25_C_kJ_per_mol": {"ωB97M-V": 143.3, "PBE0-D3(BJ)": 145.8, "r²SCAN-D4": 131.2, "LC-ωPBE-D3(BJ)": 158.8, "ωB97M-V in C-PCM": 135.7}, "energy_without_thermal_terms_by_ωB97M-V_kJ_per_mol": 87.3, "centre": "Ge2", "centre's_charge": 1.09, "centre's_neighbours": [{"atoms": "Ge2–Si4", "group": "SiH₃, which leaves", "length_ang": 4.145, "bond_order": 0, "charge": -0.07}, {"atoms": "Ge2–F1", "group": "F", "length_ang": 1.827, "bond_order": 0.56, "charge": -0.58, "hydrogen_bonds_accepted": 1, "angle_from_the_leaving_atom": 131}, {"atoms": "Ge2–Si3", "group": "SiH₃", "length_ang": 2.392, "bond_order": 0.94, "charge": 0.4, "angle_from_the_leaving_atom": 73}, {"atoms": "Ge2–F5", "group": "F", "length_ang": 1.918, "bond_order": 0.44, "charge": -0.68, "hydrogen_bonds_accepted": 0, "angle_from_the_leaving_atom": 142}, {"atoms": "Ge2–O6", "group": "OH₂", "length_ang": 2.054, "bond_order": 0.41, "charge": -0.79, "hydrogen_bonds_accepted": 0, "angle_from_the_leaving_atom": 46}, {"atoms": "Ge2–H9", "group": "H", "length_ang": 1.531, "bond_order": 0.91, "charge": -0.11, "angle_from_the_leaving_atom": 77}], "other_changing_bonds": [{"atoms": "Si4–H16", "length_ang": 1.903, "bond_order": 0.49}, {"atoms": "O6–H16", "length_ang": 1.191, "bond_order": 0.44}]}, {"point": "the products' complex", "molecules": "GeSiH₅OF₂⁻ + SiH₄ + 2 H₂O", "free_energy_at_25_C_kJ_per_mol": {"ωB97M-V": -4.1, "PBE0-D3(BJ)": 18.8, "r²SCAN-D4": -0.1, "LC-ωPBE-D3(BJ)": 10.4, "ωB97M-V in C-PCM": -11.5}, "energy_without_thermal_terms_by_ωB97M-V_kJ_per_mol": -64.5, "centre": "Ge2", "centre's_charge": 1.08, "centre's_neighbours": [{"atoms": "Ge2–Si4", "group": "SiH₄, which leaves", "length_ang": 4.114, "bond_order": 0, "charge": 0.58}, {"atoms": "Ge2–F1", "group": "F", "length_ang": 1.968, "bond_order": 0.38, "charge": -0.64, "hydrogen_bonds_accepted": 1}, {"atoms": "Ge2–Si3", "group": "SiH₃", "length_ang": 2.388, "bond_order": 0.94, "charge": 0.4}, {"atoms": "Ge2–F5", "group": "F", "length_ang": 1.945, "bond_order": 0.41, "charge": -0.7, "hydrogen_bonds_accepted": 0}, {"atoms": "Ge2–O8", "group": "OH", "length_ang": 1.838, "bond_order": 0.69, "charge": -0.85, "hydrogen_bonds_accepted": 1}, {"atoms": "Ge2–H9", "group": "H", "length_ang": 1.537, "bond_order": 0.89, "charge": -0.13}]}], "barrier": {"at_25_C_kJ_per_mol": {"ωB97M-V": 143.3, "PBE0-D3(BJ)": 147.7, "r²SCAN-D4": 141.9, "LC-ωPBE-D3(BJ)": 162.4, "ωB97M-V in C-PCM": 136.2}, "range_over_the_methods_kJ_per_mol": 26.2, "that_range_as_percent_of_ωB97M-V's_barrier": 18, "by_ωB97M-V_it_runs": "from the separate reactants to saddle 2", "its_parts_by_ωB97M-V_kJ_per_mol": {"energy_in_a_vacuum": 10.8, "the_continuum": 76.5, "zero_point_energy": -3.3, "thermal_enthalpy": -2.6, "minus_T_times_entropy": 61.8}, "the_same_rise_by_the_structures'_B3LYP-D4_kJ_per_mol": 161.1}, "rates": [{"celsius": 25, "barrier_by_ωB97M-V_kJ_per_mol": 143.3, "log10_of_the_rate_per_second_with_1_mol_per_L_of_etchant": {"ωB97M-V": -12.3, "PBE0-D3(BJ)": -13.1, "r²SCAN-D4": -12.1, "LC-ωPBE-D3(BJ)": -15.7, "ωB97M-V in C-PCM": -11.1}, "log10_of_the_dilute_rate_constant_from_the_separate_reactants_by_ωB97M-V_L_per_mol_s": -12.3}, {"celsius": 80, "barrier_by_ωB97M-V_kJ_per_mol": 154.2, "log10_of_the_rate_per_second_with_1_mol_per_L_of_etchant": {"ωB97M-V": -9.9, "PBE0-D3(BJ)": -10.6, "r²SCAN-D4": -9.7, "LC-ωPBE-D3(BJ)": -12.7, "ωB97M-V in C-PCM": -8.9}}], "another_path": {"mechanism": "direct: no adduct of the new group was found to lie on the path", "points": ["the reactants' complex", {"point": "held point 2", "what": "No lower saddle was found for this part, in which Ge2–F5 forms, Ge2–O7 forms and Ge2–Si4 breaks. In its place this is the structure relaxed with Ge2–Si4 held apart, from which DFT falls to the bonded side when it's let go.", "force_left_on_that_bond_eV_per_ang": 0.09, "free_energy_at_25_C_kJ_per_mol": {"ωB97M-V": 135.0, "PBE0-D3(BJ)": 144.7, "r²SCAN-D4": 136.8, "LC-ωPBE-D3(BJ)": 158.5, "ωB97M-V in C-PCM": 124.7}, "energy_without_thermal_terms_by_ωB97M-V_kJ_per_mol": 75.5, "note": "By ωB97M-V, with the thermal terms, it lies under a neighbouring minimum, and so is no barrier from that side.", "centre": "Ge2", "centre's_charge": 1.07, "centre's_neighbours": [{"atoms": "Ge2–Si4", "group": "SiH₃, which leaves", "length_ang": 3.907, "bond_order": 0.04, "charge": -0.3}, {"atoms": "Ge2–F1", "group": "F", "length_ang": 1.85, "bond_order": 0.52, "charge": -0.64, "hydrogen_bonds_accepted": 0, "angle_from_the_leaving_atom": 92}, {"atoms": "Ge2–Si3", "group": "SiH₃", "length_ang": 2.384, "bond_order": 0.94, "charge": 0.43, "angle_from_the_leaving_atom": 68}, {"atoms": "Ge2–F5", "group": "F", "length_ang": 1.819, "bond_order": 0.57, "charge": -0.59, "hydrogen_bonds_accepted": 1, "angle_from_the_leaving_atom": 176}, {"atoms": "Ge2–O7", "group": "OH₂", "length_ang": 2.374, "bond_order": 0.22, "charge": -0.76, "hydrogen_bonds_accepted": 0, "angle_from_the_leaving_atom": 95}, {"atoms": "Ge2–H9", "group": "H", "length_ang": 1.526, "bond_order": 0.91, "charge": -0.09, "angle_from_the_leaving_atom": 72}], "other_imaginary_modes_counted_as_real_per_cm": ["10i"]}, "intermediate 2", "saddle 2", "the products' complex"], "barrier_at_25_C_kJ_per_mol": {"ωB97M-V": 143.3, "PBE0-D3(BJ)": 145.8, "r²SCAN-D4": 136.8, "LC-ωPBE-D3(BJ)": 160.3, "ωB97M-V in C-PCM": 135.7}}, "other_minima": [{"point": "intermediate 3", "what": "an adduct", "molecules": "GeSi₂H₉OF + F⁻ + 2 H₂O", "free_energy_at_25_C_kJ_per_mol": {"ωB97M-V": 22.2, "PBE0-D3(BJ)": 24.8, "r²SCAN-D4": 21.3, "LC-ωPBE-D3(BJ)": 24.8, "ωB97M-V in C-PCM": 21.3}, "energy_without_thermal_terms_by_ωB97M-V_kJ_per_mol": -36.5, "centre": "Ge2", "centre's_charge": 0.53, "centre's_neighbours": [{"atoms": "Ge2–Si4", "group": "SiH₃, which leaves", "length_ang": 2.395, "bond_order": 0.97, "charge": 0.43}, {"atoms": "Ge2–F1", "group": "F", "length_ang": 1.877, "bond_order": 0.49, "charge": -0.66, "hydrogen_bonds_accepted": 0, "angle_from_the_leaving_atom": 98}, {"atoms": "Ge2–Si3", "group": "SiH₃", "length_ang": 2.392, "bond_order": 0.97, "charge": 0.44, "angle_from_the_leaving_atom": 120}, {"atoms": "Ge2–O7", "group": "OH₂", "length_ang": 2.54, "bond_order": 0.16, "charge": -0.79, "hydrogen_bonds_accepted": 0, "angle_from_the_leaving_atom": 86}, {"atoms": "Ge2–H9", "group": "H", "length_ang": 1.538, "bond_order": 0.94, "charge": -0.08, "angle_from_the_leaving_atom": 117}], "imaginary_modes_counted_as_real_per_cm": ["2i"]}], "net_reaction": {"about": "That bond's reaction with the neutral reagent, between separate molecules in the continuum with no explicit water, each at 1 mol/L but for water, which is pure. Against eight measured equilibria, ωB97M-V's net reactions are 28 kJ/mol (109%) too favourable for the four in which HF replaces a borate's OH, and 6 (47%) off on average for the rest. Against the NBS tables (Wagman et al., J. Phys. Chem. Ref. Data 11, Suppl. 2, 1982), ωB97M-V in SMD hydrates a lone HF 14 kJ/mol (43%) too weakly, and a water 4 kJ/mol (16%) too strongly, which by itself makes the side with HF too high.", "smiles": "F + [F][GeH]([SiH3])[SiH3] >> [F][GeH]([F])[SiH3] + [SiH4]", "free_energy_at_25_C_kJ_per_mol": {"ωB97M-V": -58.6, "PBE0-D3(BJ)": -41.0, "r²SCAN-D4": -55.8, "LC-ωPBE-D3(BJ)": -48.9, "CCSD(T)": -48.7, "ωB97M-V in C-PCM": -55.7}, "energy_without_thermal_terms_by_ωB97M-V_kJ_per_mol": -49.7}, "other_saddles_or_held_points": {"about": "These are the structures' own B3LYP-D4 energies, with no thermal terms, above the reactants' complex. None is on the paths above.", "list": [{"between": ["the reactants' complex", "intermediate 3"], "is_a_saddle": false, "energy_kJ_per_mol": 11.6, "changing_bonds_ang": ["Ge–O 3.46"]}, {"between": ["the reactants' complex", "an intermediate with the bond broken and a new group on the centre"], "is_a_saddle": false, "energy_kJ_per_mol": 133.2, "changing_bonds_ang": ["Ge–Si 3.91"]}, {"between": ["intermediate 3", "intermediate 2"], "is_a_saddle": false, "energy_kJ_per_mol": 148.6, "changing_bonds_ang": ["Ge–Si 3.91"]}]}, "starts_in_the_search": 8341, "series": ["Ge(SiH₃)–SiH₃, with H or F on the centre, in which what changes is the number of F groups on the centre", "GeH(SiH₃)F–SiH₃ with each etchant"], "structures_ang": {"the separate cluster": ["F 0.596 1.262 1.835", "Ge -0.312 0.714 0.346", "Si 1.343 0.809 -1.389", "Si -1.182 -1.435 0.966", "H -1.403 1.798 0.210", "H 0.710 0.418 -2.673", "H 1.881 2.188 -1.490", "H 2.442 -0.135 -1.065", "H -2.054 -1.297 2.159", "H -0.053 -2.347 1.273", "H -1.967 -1.975 -0.172"], "the reactants' complex": ["F -2.842 -1.764 0.068", "Ge -1.035 -1.268 0.149", "Si -0.233 -2.775 1.823", "Si -1.359 1.037 0.713", "F 1.615 1.327 -1.368", "O 1.454 -0.664 0.196", "O -0.149 0.786 -3.202", "O 1.637 3.633 -0.179", "H -0.674 -1.607 -1.308", "H 0.903 -3.575 1.297", "H -1.317 -3.698 2.248", "H 0.228 -2.003 3.005", "H -0.176 1.592 1.414", "H -2.532 1.109 1.624", "H -1.647 1.847 -0.495", "H 1.955 -1.382 -0.220", "H 1.557 0.121 -0.429", "H 0.522 0.997 -2.495", "H -0.639 0.030 -2.847", "H 1.117 3.516 0.629", "H 1.615 2.740 -0.624"], "saddle 1": ["F 0.277 -2.895 2.509", "Ge 0.760 -1.648 1.238", "Si 0.362 0.406 2.400", "Si -0.623 -2.284 -0.610", "F -0.373 0.774 -0.547", "O 2.117 0.285 -0.987", "O -0.743 3.283 0.050", "O -1.655 0.827 -2.812", "H 2.254 -1.996 1.062", "H -1.077 0.755 2.366", "H 0.753 0.188 3.821", "H 1.188 1.509 1.857", "H -0.687 -3.772 -0.618", "H -0.057 -1.837 -1.903", "H -1.998 -1.765 -0.429", "H 2.618 0.848 -0.379", "H 1.162 0.533 -0.840", "H -1.090 3.683 -0.761", "H -0.603 2.324 -0.182", "H -1.157 0.771 -1.951", "H -1.429 0.011 -3.281"], "intermediate 1": ["F 3.174 1.545 -1.276", "Ge 1.523 0.612 -1.052", "Si 2.376 -1.616 -1.039", "Si 0.825 1.652 0.982", "F -0.406 -0.491 -0.829", "O -2.582 0.944 -1.049", "O -1.094 -1.835 1.312", "O -3.347 -0.130 1.458", "H 0.905 1.135 -2.362", "H 2.045 -2.266 0.255", "H 3.854 -1.642 -1.207", "H 1.766 -2.412 -2.136", "H 0.670 0.622 2.042", "H -0.481 2.336 0.796", "H 1.819 2.656 1.448", "H -1.734 0.427 -1.011", "H -2.311 1.869 -0.956", "H -0.777 -1.353 0.503", "H -0.447 -1.616 1.998", "H -3.182 0.324 0.603", "H -2.596 -0.760 1.519"], "held point 1": ["F 0.414 -0.200 -2.710", "Ge -0.131 -1.173 -1.201", "Si 1.811 -0.750 0.125", "Si -0.827 2.074 0.861", "F 0.002 -2.730 -2.097", "O -1.520 -0.838 2.392", "O -0.943 -2.578 0.456", "O 0.867 2.511 -2.486", "H -1.583 -0.711 -1.211", "H 1.525 -0.917 1.565", "H 2.807 -1.767 -0.307", "H 2.323 0.602 -0.181", "H 0.432 2.676 0.233", "H -1.099 3.231 1.821", "H -1.795 2.516 -0.234", "H -0.930 -0.900 3.160", "H -1.242 0.011 1.928", "H -1.155 -2.010 1.253", "H -0.338 -3.269 0.769", "H 0.669 2.675 -1.545", "H 0.712 1.550 -2.592"], "intermediate 2": ["F 1.517 -0.973 -0.549", "Ge 1.963 0.692 0.034", "Si 1.477 1.102 2.340", "Si -2.206 -0.509 1.234", "F 3.703 0.062 0.372", "O -0.066 1.248 -0.494", "O -0.837 0.435 -2.977", "O -0.725 -2.041 -1.751", "H 2.370 1.577 -1.145", "H 0.333 2.028 2.494", "H 1.183 -0.206 2.971", "H 2.695 1.688 2.952", "H -2.521 -1.793 0.452", "H -1.861 -1.196 2.551", "H -3.653 -0.158 1.568", "H -0.768 0.761 0.073", "H -0.303 1.033 -1.437", "H -0.850 -0.506 -2.677", "H -0.143 0.474 -3.654", "H 0.095 -1.749 -1.304", "H -1.404 -1.968 -1.054"], "saddle 2": ["F -1.553 -1.481 -1.592", "Ge -1.613 0.090 -0.663", "Si -0.923 -0.039 1.624", "Si 1.255 3.031 -0.108", "F -3.393 -0.408 -0.149", "O 0.254 0.432 -1.448", "O 2.008 -1.521 -0.527", "O -0.016 -3.382 -0.336", "H -2.130 1.254 -1.514", "H 0.534 0.180 1.778", "H -1.287 -1.384 2.138", "H -1.669 0.993 2.387", "H 1.454 4.328 -0.866", "H 0.331 3.509 0.995", "H 2.562 2.967 0.656", "H 0.669 1.448 -0.988", "H 0.912 -0.248 -1.154", "H 1.345 -2.237 -0.368", "H 2.290 -1.241 0.357", "H -0.366 -3.492 0.562", "H -0.663 -2.800 -0.786"], "the products' complex": ["F 0.289 -0.157 0.749", "Ge -1.041 0.768 -0.367", "Si 0.198 2.809 -0.378", "Si 2.755 -0.495 -1.324", "F -2.466 1.647 -1.357", "O -2.621 -2.200 1.575", "O 0.137 -2.751 1.223", "O -2.225 0.499 1.013", "H -0.988 -0.386 -1.381", "H 0.464 3.216 -1.783", "H 1.489 2.702 0.345", "H -0.630 3.862 0.267", "H 2.015 -1.776 -1.268", "H 3.260 -0.128 0.020", "H 3.913 -0.651 -2.244", "H -1.696 -2.519 1.498", "H -2.539 -1.237 1.385", "H 0.609 -2.922 2.051", "H 1.878 0.577 -1.851", "H -3.063 0.926 0.774", "H 0.262 -1.784 1.052"], "held point 2": ["F 1.378 0.035 -2.659", "Ge 0.518 -0.554 -1.131", "Si 2.174 0.036 0.480", "Si 0.067 3.099 0.180", "F 0.641 -2.293 -1.651", "O -1.703 0.664 1.718", "O -0.559 -1.574 0.723", "O -1.777 -3.529 -0.853", "H -0.892 -0.086 -1.481", "H 3.169 -1.071 0.447", "H 2.834 1.293 0.061", "H 1.597 0.143 1.834", "H 0.692 3.142 -1.212", "H 1.186 3.839 0.909", "H -0.866 4.295 -0.002", "H -1.133 1.350 1.253", "H -1.521 0.798 2.662", "H -1.214 -2.205 0.351", "H -1.066 -0.833 1.148", "H -0.991 -3.287 -1.378", "H -2.531 -3.261 -1.400"], "intermediate 3": ["F -2.529 1.502 -1.561", "Ge -1.095 1.122 -0.410", "Si -1.637 2.521 1.452", "Si -1.402 -1.248 -0.268", "F 2.519 -0.704 -0.317", "O 1.789 -0.409 -2.796", "O 0.957 0.764 1.042", "O 2.112 -3.148 0.475", "H 0.030 1.628 -1.328", "H -3.021 3.046 1.314", "H -1.545 1.735 2.709", "H -0.693 3.665 1.528", "H -2.861 -1.534 -0.265", "H -0.787 -1.924 -1.438", "H -0.804 -1.790 0.978", "H 2.064 -0.518 -1.844", "H 1.018 0.177 -2.755", "H 0.777 0.272 1.857", "H 1.595 0.182 0.520", "H 2.254 -2.207 0.175", "H 1.259 -3.133 0.932"]}, "run_times": ["search by a learned potential (OrbMol-v2) plus a model of solvation, 3 runs (10 to 21 atoms): 16 to 1,076 s each on 16 vCPUs (AMD EPYC, Intel Xeon).", "convergence of saddles, with the descents to their ends, by B3LYP-D4 in C-PCM water, in PySCF, 8 runs (21 atoms): 137 to 776 s each on 8 vCPUs (AMD EPYC, Intel Xeon).", "relaxation of the lowest candidates by B3LYP-D4 in C-PCM water, in PySCF, 5 runs (21 atoms): 204 to 366 s each on 8 vCPUs (AMD EPYC, Intel Xeon).", "vibrations by B3LYP-D4 in C-PCM water, in PySCF, 9 runs (21 atoms): 349 to 489 s each on 16 vCPUs (AMD EPYC, Intel Xeon).", "def2-TZVPD single points in PySCF, in four functionals in SMD water, and in ωB97M-V also in C-PCM and a vacuum, 17 runs (2 to 21 atoms): 11 to 597 s each on 4 vCPUs (AMD EPYC, Intel Xeon).", "relaxation of the lowest candidates by B3LYP-D4 in C-PCM water, in PySCF, 5 runs (2 to 11 atoms): 12 to 149 s each on 4 vCPUs (AMD EPYC, Intel Xeon).", "vibrations by B3LYP-D4 in C-PCM water, in PySCF, 5 runs (2 to 11 atoms): 7 to 193 s each on 4 vCPUs (AMD EPYC, Intel Xeon).", "search by a learned potential (OrbMol-v2) plus a model of solvation, 3 runs (2 to 8 atoms): 11 to 19 s each on 4 vCPUs (AMD EPYC)."]}